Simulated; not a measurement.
{"step": "hfac* → CF3C(O)CC(CF3)O* + H*", "abbreviations": {"hfac": "hexafluoroacetylacetonate, C5HO2F6"}, "face": "Ru(0001)", "about": "Part of a network of reactions for the thermal atomic layer deposition of Ru on itself. The slab was cut from the crystal at rev-vdW-DF2's lattice (a = 2.711, c = 4.276 Å), and is 6.4 Å thick, with its lowest 50% of atoms held. In rev-vdW-DF2's tests of this slab with Cl, CO and an adatom, a finer k-mesh than the energies' moved an energy of adsorption by up to 0.01 eV (0.5%), a wider cell (where the site was the same) by 0.01 eV (0.6%), and more held layers by 0.07 eV (3.3%), where the percentages are of those energies' mean size.", "method": "Plane-wave PAW DFT in our DFT code. rev-vdW-DF2 made the structures and vibrations, from starts that learned potentials proposed, and r²SCAN+rVV10, optB88-vdW and RPBE are single points on those structures. optB88-vdW is close kin to rev-vdW-DF2, so their agreement shows little, and RPBE has no dispersion, so it binds large fragments too weakly. A star marks what is adsorbed. Each fragment is alone in its cell on a clean face, where a film that grows is crowded and rough. Energies are electronic, with no zero-point energy unless they say so. The slab is Ru100, with its lowest 50 atoms held, in a cell of 1.59 nm² by 25 Å, with a dipole correction. Its k-mesh is 2×2 shifted for structures and 3×3 shifted for energies, which are extrapolated from a Gaussian smearing of 0.2 eV. Each energy had a search for lower electronic states. rev-vdW-DF2's also tested for a magnet, and the other methods have spin only where it found one. Wavenumbers are with the slab held still, so by the reduced mass the stretch of a bond to one of its atoms is too low, by up to about half where that atom is much the lighter. Reactants and products are each at their lowest found, and apart, from runs that aren't among those timed here. Atoms count as bonded within 1.22 times the sum of their covalent radii plus 0.1 Å, and hollows of different stacking aren't told apart.", "search": "The learned potential PET-MAD began 18 scans and 40 guesses with the bonds half made, and refined the lowest, which it also tried at 24 other places. Another learned potential climbed from 32 copies of the lowest tops. DFT tried 4 of the lowest paths, and a lower one may exist. Moves between sites and conformers are taken to be faster than the step. One calculator jumped between all these structures, which is the likely cause of any warning on its trajectory's energy.", "known_errors": ["Against 15 barriers of small molecules on Ru, Rh, Ir and NiAl, derived from measurements (three are those of functionals that match molecular beams, one of them RPBE), the mean absolute error was 0.41 eV (46% of the mean size) in rev-vdW-DF2, 0.50 (55%) in r²SCAN+rVV10, 0.35 (39%) in optB88-vdW and 0.16 (18%) in RPBE. On average rev-vdW-DF2 put the 7 from the gas 0.56 eV (77%) too low, the 5 splittings on the surface 0.29 eV (31%) too low and the 3 recombinations 0.28 eV (22%) too high. In rev-vdW-DF2, 29 differences between them of over 0.2 eV (0.87 on average) were 58% off, and 86% had the right sign. So rev-vdW-DF2 missed our pass mark (0.2 eV and 25%, with differences under 50% off and 85% right in sign). RPBE met it. Trends between faces are barely tested. No measured case had a halogen, a precursor or a large ligand, or was on Mo or a silicide.", "A random 162 steps were searched again on PET-MAD alone, about three times as hard and from another seed. In rev-vdW-DF2 its top was over 0.1 eV lower (about 14% of a typical barrier) in 24, and that much higher in 11. Only 10 of the lower ones were converged saddles that lead to the products, and those were at most 0.5 eV lower.", "As a test of the program alone, VASP made r²SCAN+rVV10 single points on the same structures for 1099 steps of smaller fragments without spin. Its barriers differed from our DFT code's by a mean 0.004 eV (0.6% of their mean size), and by at most 0.03."], "outcome": "The top is a saddle that was converged on DFT's forces, with a negative curvature along its mode. DFT relaxations from its two sides gave the structures before and after it. Those could stop at 0.05 eV/Å, so either may be a shelf and no true minimum.", "top_above_the_reactants_eV": {"rev-vdW-DF2": 0.89, "r²SCAN+rVV10": 0.96, "optB88-vdW": 0.95, "RPBE": 0.75, "range": "0.21 eV, 24% of their mean size (0.07 eV without RPBE)"}, "reaction_energy_eV": {"rev-vdW-DF2": 0.02, "r²SCAN+rVV10": 0.08, "optB88-vdW": 0.11, "RPBE": -0.13, "range": "0.24 eV, of values near zero (0.09 eV without RPBE)", "signs": "differ, but only by RPBE's"}, "rates": {"about": "By transition-state theory, at kT/h over the highest in free energy of the top and the two sides, with no tunnelling, diffusion or count of equivalent paths. Where two fragments meet, a constant is per site, and is to be multiplied by both coverages. The adsorbate's atoms vibrate harmonically on a rigid slab, with imaginary modes and those under 50 cm⁻¹ raised to that, which understates the entropy of what is loosely bound.", "°C": [200, 300, 400], "forward": {"rev-vdW-DF2_zero_point_change_to_the_top_eV": -0.17, "rev-vdW-DF2_prefactor_over_the_top_at_300_°C_per_s": "3.1e+13", "log10_rate_constant_per_s": {"rev-vdW-DF2": [5.7, 7.1, 8.2], "r²SCAN+rVV10": [5.0, 6.6, 7.7], "optB88-vdW": [5.0, 6.6, 7.7], "RPBE": [7.2, 8.4, 9.2], "range": [2.2, 1.8, 1.5], "range_without_RPBE": [0.7, 0.5, 0.5]}}, "backward": {"rev-vdW-DF2_zero_point_change_to_the_top_eV": -0.01, "rev-vdW-DF2_prefactor_over_the_top_at_300_°C_per_s": "9.9e+12", "log10_rate_constant_per_s": {"rev-vdW-DF2": [3.9, 5.5, 6.7], "r²SCAN+rVV10": [3.8, 5.4, 6.6], "optB88-vdW": [4.1, 5.7, 6.8], "RPBE": [3.8, 5.4, 6.6], "range": [0.3, 0.3, 0.2], "range_without_RPBE": [0.3, 0.3, 0.2]}}}, "in_rev-vdW-DF2": {"apart": {"hfac*": "O to 2 Ru (×2); C to 1 Ru (×2); C to 2 Ru", "H*": "H to 3 Ru", "CF3C(O)CC(CF3)O*": "O to 2 Ru (×2); C to 1 Ru (×2); C to 2 Ru"}, "along_the_path": {"before": {"eV_against_the_top_on_the_structures_mesh": -0.38, "parting_C3–H4_Å": 1.14, "bonded": "O to 2 Ru; C to 1 Ru (×2); C to 2 Ru; O to 1 Ru"}, "top": {"eV_against_the_top_on_the_structures_mesh": 0.0, "parting_C3–H4_Å": 1.61, "bonded": "O to 2 Ru; C to 1 Ru (×2); C to 2 Ru; H to 1 Ru; O to 1 Ru"}, "after": {"eV_against_the_top_on_the_structures_mesh": -0.66, "parting_C3–H4_Å": 3.01, "bonded": "O to 2 Ru; C to 1 Ru (×2); C to 2 Ru; H to 3 Ru; O to 1 Ru"}}, "at_the_top": {"bonds_to_the_slab_Å": {"O1–Ru(s)": [2.13, 2.32], "C2–Ru(s)": [2.1], "C3–Ru(s)": [2.14, 2.14], "H4–Ru(s)": [1.67], "C5–Ru(s)": [2.32], "O6–Ru(s)": [2.03]}, "own_bonds_Å": {"O1–C2": 1.35, "C2–C3": 1.48, "C3–C5": 1.44, "C5–O6": 1.33, "C5–C7": 1.53, "C7–F8": 1.35, "C7–F9": 1.35, "C7–F10": 1.36, "C2–C11": 1.53, "C11–F12": 1.36, "C11–F13": 1.36, "C11–F14": 1.35}, "bader_charge_e": -1.36, "bader_charges_e": {"O1": -0.97, "C2": 0.52, "C3": -0.24, "C5": 0.59, "O6": -1.01, "C7": 1.76, "F8": -0.63, "F9": -0.61, "F10": -0.64, "C11": 1.76, "F12": -0.64, "F13": -0.61, "F14": -0.63}, "work_function_eV": {"clean": 5.29, "with_it": 5.63}, "d_band_centre_of_the_bonded_atoms_when_clean_eV": -1.46, "largest_move_of_a_slab_atom_Å": 0.12, "wavenumbers_cm-1": "866i 35 46 51 55 64 71 123 153 165 181 225 249 292 308 360 399 427 446 491 503 517 529 558 581 619 641 671 696 744 803 1014 1051 1072 1077 1106 1117 1179 1201 1220 1318 1806", "structure_Å": "O1 0.00 0.00 1.81; C2 -1.20 -0.58 2.04; C3 -2.48 0.08 1.67; H4 -3.68 -1.00 1.75; C5 -3.07 1.30 2.15; O6 -4.37 1.55 1.99; C7 -2.47 2.14 3.28; F8 -1.13 2.00 3.39; F9 -3.02 1.78 4.46; F10 -2.74 3.46 3.09; C11 -1.17 -1.59 3.19; F12 -2.17 -2.51 3.08; F13 -1.35 -0.95 4.37; F14 0.00 -2.25 3.25; Ru(s) -0.64 -1.06 0.08; Ru(s) 0.63 1.35 0.04; Ru(s) -3.45 -1.00 0.10; Ru(s) -2.10 1.41 0.04; Ru(s) -4.80 1.38 0.02"}}, "notes": ["Whatever has over nine atoms other than H is in a wider cell than the rest. Each energy is taken against its own cell's clean slab."], "run_times": ["a search for a fragment's poses with the learned potential PET-MAD (114 atoms): 372 s on 16 vCPUs (AMD EPYC).", "a search for a step's saddles with the learned potential PET-MAD (114 atoms): 1,394 s on 16 vCPUs (AMD EPYC).", "rev-vdW-DF2 search for a saddle and its ends in our DFT code, with the learned potential PET-MAD choosing the steps, 2 runs (114 atoms): 1,666 to 2,620 s each on 16 vCPUs (AMD EPYC, Intel Xeon).", "rev-vdW-DF2 relaxation of a slab in our DFT code (100 atoms): 82 s on 16 vCPUs (AMD EPYC).", "rev-vdW-DF2 single point on a slab in our DFT code, with a search for lower electronic states, 3 runs (100 to 114 atoms): 47 to 3,160 s each on 16 vCPUs (AMD EPYC, Intel Xeon).", "r²SCAN+rVV10 single point on a slab in our DFT code, with a search for lower electronic states, 2 runs (100 to 114 atoms): 266 to 654 s each on 16 vCPUs (AMD EPYC, Intel Xeon).", "optB88-vdW single point on a slab in our DFT code, with a search for lower electronic states, 2 runs (100 to 114 atoms): 78 to 129 s each on 16 vCPUs (AMD EPYC).", "RPBE single point on a slab in our DFT code, with a search for lower electronic states, 2 runs (100 to 114 atoms): 54 to 112 s each on 16 vCPUs (AMD EPYC).", "searches for saddles and their ends with a learned potential, and not DFT (114 atoms): 15 s on one shared H100.", "rev-vdW-DF2 force constants of an adsorbate by finite differences in our DFT code, 3 runs (114 atoms): 971 to 1,691 s each on 16 vCPUs (AMD EPYC, Intel Xeon)."]}